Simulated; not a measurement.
{"step": "BBr3* → BBr2* + Br*", "face": "Mo(110)", "about": "Part of a network of reactions for the thermal atomic layer deposition of Mo on itself. The slab was cut from the crystal at rev-vdW-DF2's lattice (a = 3.149 Å), and is 6.7 Å thick, with its lowest 50% of atoms held. In rev-vdW-DF2's tests of this slab with Cl, CO and an adatom, a finer k-mesh than the energies' moved an energy of adsorption by up to 0.03 eV (1.5%), a wider cell (where the site was the same) by 0.02 eV (0.8%), and more held layers by 0.02 eV (0.9%), where the percentages are of those energies' mean size. ", "method": "Plane-wave PAW DFT in our DFT code. rev-vdW-DF2 made the structures and vibrations, from starts that learned potentials proposed, and r²SCAN+rVV10, optB88-vdW and RPBE are single points on those structures. optB88-vdW is close kin to rev-vdW-DF2, so their agreement shows little, and RPBE has no dispersion, so it binds large fragments too weakly. A star marks what is adsorbed. Each fragment is alone in its cell on a clean face, where a film that grows is crowded and rough. Energies are electronic, with no zero-point energy unless they say so. The slab is Mo64, with its lowest 32 atoms held, in a cell of 1.12 nm² by 25 Å, with a dipole correction. Its k-mesh is 2×2 shifted for structures and 3×3 for energies, which are extrapolated from a Gaussian smearing of 0.2 eV. Each energy had a search for lower electronic states. rev-vdW-DF2's also tested for a magnet, and the other methods have spin only where it found one. Wavenumbers are with the slab held still, so by the reduced mass the stretch of a bond to one of its atoms is too low, by up to about half where that atom is much the lighter. Reactants and products are each at their lowest found, and apart, from runs that aren't among those timed here. Free molecules and solids were relaxed in rev-vdW-DF2 too, in cells and meshes of their own, and each method has one cutoff for them and the slab. Atoms count as bonded within 1.22 times the sum of their covalent radii plus 0.1 Å, and hollows of different stacking aren't told apart.", "search": "The learned potential PET-MAD began 18 scans and 40 guesses with the bonds half made, and refined the lowest. Another learned potential climbed from 32 copies of the lowest tops. DFT tried 4 of the lowest paths, and a lower one may exist. Moves between sites and conformers are taken to be faster than the step. One calculator jumped between all these structures, which is the likely cause of any warning on its trajectory's energy.", "known_errors": ["Against 15 barriers of small molecules on Ru, Rh, Ir and NiAl, derived from measurements (three are those of functionals that match molecular beams, one of them RPBE), the mean absolute error was 0.41 eV (46% of the mean size) in rev-vdW-DF2, 0.50 (55%) in r²SCAN+rVV10, 0.35 (39%) in optB88-vdW and 0.16 (18%) in RPBE. On average rev-vdW-DF2 put the 7 from the gas 0.56 eV (77%) too low, the 5 splittings on the surface 0.29 eV (31%) too low and the 3 recombinations 0.28 eV (22%) too high. In rev-vdW-DF2, 29 differences between them of over 0.2 eV (0.87 on average) were 58% off, and 86% had the right sign. So rev-vdW-DF2 missed our pass mark (0.2 eV and 25%, with differences under 50% off and 85% right in sign). RPBE met it. Trends between faces are barely tested. No measured case had a halogen, a precursor or a large ligand, or was on Mo or a silicide.", "A random 162 steps were searched again on PET-MAD alone, about three times as hard and from another seed. In rev-vdW-DF2 its top was over 0.1 eV lower (about 14% of a typical barrier) in 24, and that much higher in 11. Only 10 of the lower ones were converged saddles that lead to the products, and those were at most 0.5 eV lower.", "As a test of the program alone, VASP made r²SCAN+rVV10 single points on the same structures for 1099 steps of smaller fragments without spin. Its barriers differed from our DFT code's by a mean 0.004 eV (0.6% of their mean size), and by at most 0.03."], "outcome": "The top is a saddle that was converged on DFT's forces, with a negative curvature along its mode. DFT relaxations from its two sides gave the structures before and after it. Those could stop at 0.05 eV/Å, so either may be a shelf and no true minimum. The saddle's mode hardly changes the reacting B–Br distance, so it's mainly another motion, such as a turn, a slide or an approach to the slab.", "top_above_the_reactants_eV": {"rev-vdW-DF2": 0.06, "r²SCAN+rVV10": 0.06, "optB88-vdW": 0.05, "RPBE": 0.12, "range": "0.07 eV, of values near zero (0.01 eV without RPBE)"}, "top_above_the_free_molecule_eV": {"rev-vdW-DF2": -0.79, "r²SCAN+rVV10": -0.9, "optB88-vdW": -0.84, "RPBE": 0.16, "range": "1.06 eV, 158% of their mean size (0.11 eV without RPBE)", "signs": "differ, but only by RPBE's"}, "rates": {"about": "By transition-state theory, at kT/h over the highest in free energy of the top and the two sides, with no tunnelling, diffusion or count of equivalent paths. Where two fragments meet, a constant is per site, and is to be multiplied by both coverages. The adsorbate's atoms vibrate harmonically on a rigid slab, with imaginary modes and those under 50 cm⁻¹ raised to that, which understates the entropy of what is loosely bound.", "°C": [200, 300, 400], "forward": {"rev-vdW-DF2_zero_point_change_to_the_top_eV": -0.01, "rev-vdW-DF2_prefactor_over_the_top_at_300_°C_per_s": "2.1e+12", "log10_rate_constant_per_s": {"rev-vdW-DF2": [11.8, 11.9, 12.0], "r²SCAN+rVV10": [11.8, 11.9, 12.0], "optB88-vdW": [11.9, 12.0, 12.1], "RPBE": [11.1, 11.3, 11.5], "range": [0.8, 0.7, 0.6], "range_without_RPBE": [0.1, 0.1, 0.1]}}, "from_the_gas": {"about": "Of an ideal gas that is trapped at every collision, and then either leaves or takes this step, on 15 sites a nm².", "collisions_per_site_and_s_at_10_Pa": [5100.0, 4600.0, 4300.0], "log10_chance_per_collision": {"rev-vdW-DF2": [0.0, 0.0, 0.0], "r²SCAN+rVV10": [0.0, 0.0, 0.0], "optB88-vdW": [0.0, 0.0, 0.0], "RPBE": [-6.6, -6.1, -5.7], "range": [6.6, 6.1, 5.7], "range_without_RPBE": [0.0, 0.0, 0.0]}}}, "in_rev-vdW-DF2": {"apart": {"BBr3*": "Br to 1 Mo (×2)", "Br*": "Br to 3 Mo"}, "along_the_path": {"before": {"eV_against_the_top_on_the_structures_mesh": -0.07, "parting_B2–Br4_Å": 1.9, "bonded": "Br to 1 Mo (×2)"}, "top": {"eV_against_the_top_on_the_structures_mesh": 0.0, "parting_B2–Br4_Å": 1.89, "bonded": "Br to 1 Mo (×2)"}, "after": {"eV_against_the_top_on_the_structures_mesh": -3.12, "parting_B2–Br4_Å": 3.75, "bonded": "Br to 1 Mo (×2); B to 4 Mo; Br to 3 Mo"}}, "at_the_top": {"bonds_to_the_slab_Å": {"Br1–Mo(s)": [2.75], "Br3–Mo(s)": [2.75]}, "own_bonds_Å": {"Br1–B2": 1.95, "B2–Br3": 1.95, "B2–Br4": 1.89}, "bader_charge_e": -0.14, "bader_charges_e": {"Br1": -0.49, "B2": 1.34, "Br3": -0.49, "Br4": -0.49}, "work_function_eV": {"clean": 4.84, "with_it": 4.22}, "d_band_centre_of_the_bonded_atoms_when_clean_eV": -0.21, "largest_move_of_a_slab_atom_Å": 0.06, "wavenumbers_cm-1": "32i 13 16 32 72 80 147 149 203 242 694 783", "structure_Å": "Br1 0.00 0.00 2.79; B2 0.40 1.78 3.46; Br3 1.94 2.77 2.79; Br4 -0.70 2.55 4.80; Mo(s) 0.27 -0.06 0.06; Mo(s) 2.10 2.53 0.06"}}, "notes": ["BBr2* has no energy, as it relaxed to B* + 2 Br*.", "No barrier was sought between the gas and its adsorbed state."], "run_times": ["a search for a fragment's poses with the learned potential PET-MAD (68 atoms): 323 s on 16 vCPUs (AMD EPYC).", "a search for a step's saddles with the learned potential PET-MAD (68 atoms): 584 s on 16 vCPUs (Intel Xeon).", "rev-vdW-DF2 search for a saddle and its ends in our DFT code, with the learned potential PET-MAD choosing the steps (68 atoms): 2,755 s on 16 vCPUs (Intel Xeon).", "rev-vdW-DF2 relaxation of a slab in our DFT code (64 atoms): 29 s on 16 vCPUs (AMD EPYC).", "rev-vdW-DF2 single point on a slab in our DFT code, with a search for lower electronic states, 3 runs (64 to 68 atoms): 20 to 281 s each on 16 vCPUs (AMD EPYC).", "r²SCAN+rVV10 single point on a slab in our DFT code, with a search for lower electronic states, 2 runs (64 to 68 atoms): 150 to 166 s each on 16 vCPUs (AMD EPYC).", "optB88-vdW single point on a slab in our DFT code, with a search for lower electronic states, 2 runs (64 to 68 atoms): 41 to 81 s each on 16 vCPUs (AMD EPYC, Intel Xeon).", "RPBE single point on a slab in our DFT code, with a search for lower electronic states, 2 runs (64 to 68 atoms): 36 to 45 s each on 16 vCPUs (AMD EPYC).", "searches for saddles and their ends with a learned potential, and not DFT (68 atoms): 17 s on one shared H100.", "rev-vdW-DF2 force constants of an adsorbate by finite differences in our DFT code (68 atoms): 627 s on 16 vCPUs (Intel Xeon)."]}